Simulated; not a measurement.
{"formula": "BaRh2In9", "space_group": "P6/mmm", "property": "electric field gradients and quadrupole couplings", "method": {"name": "r²SCAN", "program": "dft", "known_error": "In our tests on 74 crystals, 83 quadrupole couplings of various elements lay typically 10% from the measured ones, and within 25% four times in five, though small ones can be far off."}, "notes": ["The gradients are for atoms at rest. Vzz is the tensor's principal value of largest size. A coupling is the size of eQVzz/h, for the isotope's tabulated quadrupole moment Q (Stone, IAEA, INDC(NDS)-0833, 2021). A site's number counts its element's sites in the structure's order.", "Spin–orbit coupling is left out, which can move the gradients at and beside In. In our tests it moved some heavy elements' by next to nothing, and Bi's in Bi₂Se₃ by over half."], "caution": "Some of these results are doubtful; see the notes after them.", "values": {"sites": {"Ba": {"Vzz_1e21_V_per_m2": -0.32, "asymmetry": 0.0, "isotope": "137Ba", "quadrupole_coupling_size_MHz": 1.84, "highest_NQR_line_MHz": 0.92}, "Rh": {"Vzz_1e21_V_per_m2": -1.47, "asymmetry": 0.0}, "In1": {"Vzz_1e21_V_per_m2": -28.8, "asymmetry": 0.34, "Vzz_axis": "at right angles to c (towards a neighbouring Rh)", "isotope": "115In", "quadrupole_coupling_size_MHz": 537, "highest_NQR_line_MHz": 88.7}, "In2": {"Vzz_1e21_V_per_m2": 4.61, "asymmetry": 0.1, "Vzz_axis": "at right angles to c", "isotope": "115In", "quadrupole_coupling_size_MHz": 86.1, "highest_NQR_line_MHz": 14.3}}}, "structure": {"cell": {"a": 8.893, "c": 4.319}, "sites": [["Ba", "1a", 0, 0, 0], ["Rh", "2c", "1/3", "2/3", 0], ["In", "3f", 0.5, 0, 0], ["In", "6m", 0.2078, 0.4156, 0.5]], "relaxed_in": "r²SCAN", "starting_structure": "a calculated one from the Alexandria database"}, "ground_state": {"method": "r²SCAN", "program": "dft", "energy_above_hull_meV_per_atom": 1, "magnetic_order": "none"}, "notes_on_the_results": {"notes": ["By Löwdin's projections, In1's p orbital along the axis of Vzz holds 0.82 electrons, and the two across it 0.57 each on average; In2's p orbital along the axis of Vzz holds 0.64 electrons, and the two across it 0.70 each on average. These counts move charge from anions to cations, so they compare only between sites with like neighbours, and to about 0.03 electron. In our tests such counts followed large changes of a gradient, but not always those of about 10%.", "At Ba and Rh, a coarser mesh of k-points may change the gradient by up to a quarter, or by 0.04 × 10²¹ V/m² where it is small."]}, "run_times": {"this_property": ["r²SCAN single point with electric field gradients (12 atoms, 735 k-points): 8 s on 16 vCPUs (AMD EPYC).", "r²SCAN single point with electric field gradients (12 atoms, 432 k-points): 28 s on 4 vCPUs (AMD EPYC).", "r²SCAN single point (12 atoms, 432 k-points): 24 s on 4 vCPUs (AMD EPYC).", "Together these used 5.6 vCPU-minutes."]}}